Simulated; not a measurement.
{"film": "CuAl2", "face": "θ-CuAl₂(001)", "precursor": "Cu(dmap)2", "co_reactants": ["Al(C2H5)3"], "abbreviations": {"Hdmap": "1-dimethylamino-2-propanol, C5H13NO", "dmap": "1-dimethylamino-2-propoxide, C5H12NO"}, "about": "A calculated cycle of thermal atomic layer deposition (ALD), in growth on one face of the film itself, so it says nothing of nucleation on another material. Its values are calculated, and use a measurement only where they say so. The precursor and the process may never have been tried, and volatility wasn't calculated. * marks an adsorbed species, (g) a gas and (s) a solid. Formulas show which atoms are joined, and no multiple bonds.", "caveat": "In rev-vdW-DF2's tests of this slab with Cl, CO and an adatom, a finer k-mesh than the energies' moved an energy of adsorption by up to 0.07 eV (5.8%), a wider cell (where the site was the same) by 0.02 eV (1.8%), and more held layers by 0.10 eV (8.0%), where the percentages are of those energies' mean size. The film is taken to be this form of the crystal, though it may grow in another, or be amorphous.", "series": ["Thermal ALD on θ-CuAl₂(001) with Al(C2H5)3, in which the metal's precursor changes", "Thermal ALD on θ-CuAl₂(001) from Cu(dmap)2, in which the co-reactant changes", "Thermal ALD from Cu(dmap)2 and Al(C2H5)3, in which the film or its face changes"], "conditions": "Cu(dmap)2 at 10 Pa for 2 s, then Al(C2H5)3 at 100 Pa for 10 s, each followed by 5 s in vacuum. Single Al(C2H5)3 units are in equilibrium with larger molecules, which are taken to land as such units with no barrier.", "method": {"slab": "The slab was cut from the crystal at rev-vdW-DF2's lattice (a = 6.044, c = 4.870 Å), and is 7.1 Å thick, with its lowest 55% of atoms held and Al outermost. In rev-vdW-DF2 it had the lowest surface energy of 29 endings of 9 low-index faces that aren't polar, each in its smallest cell, at chemical potentials midway between those of the film's equilibria with its two neighbouring solids.", "dft": "Plane-wave PAW DFT in our DFT code. Each adsorbed fragment and each step was calculated alone on a slab about 11 to 14 Å wide. Learned potentials proposed poses and paths, and rev-vdW-DF2 gave the structures and the adsorbates' harmonic vibrations. r²SCAN+rVV10, optB88-vdW and RPBE are single points on those. optB88-vdW is close kin to rev-vdW-DF2, so their agreement shows little. RPBE has no dispersion, and can leave a molecule unbound on those structures, which acts as a false barrier to its landing, so its kinetics means little for bulky precursors.", "network": "The steps were listed by rule: the loss of each ligand, the scissions of small fragments, chosen transfers of H and of ligands, and the ways to volatile products. A step outside that list may be faster. A metal complex or silane that any of our cycles doses is taken only in the pose in which it lands, even where a step makes it on the face. Some have a form that is lower by 0.2 to about 2 eV, so such a step can be far too slow. A larger ligand breaks down only by the one or two routes that a rough search with the learned potential PET-MAD found easiest, and takes H in one order. That choice matters: for one Ru precursor, adding other cycles' carbon fragments cut the growth 7 to 600 times, and the precursor's own deposition thousands of times. The co-reactant by itself runs on all this cycle's steps, which depend on the precursor's ligands, so its own deposit, and whether growth counts as self-limited, can differ greatly between cycles on one face.", "rates": "Harmonic transition-state theory, on the adsorbates' own modes less a saddle's lowest, with those under 50 cm⁻¹ raised to that, and ideal gases with their full entropy. There's no tunnelling, and equivalent paths count once. Diffusion and a molecule's landing in its adsorbed state are assumed to have no barrier. An atom joins or leaves a solid, with no barrier, as a bare adatom. On a flat face a lone one usually lies well above the solid, so the last ligand may leave more easily at a real step or island. A metal atom can also do so with one of the face's O, as at a kink, and in a further run with one halogen. Either can give etching, which may or may not be real. Where DFT's layers of a compound film's own elements, or of Al or Zn, gather into islands, atoms also pass straight between those and the solids, which can speed etching as well as growth, though a step's values are a lone adatom's. Other atoms first have to leave theirs.", "simulation": "Our own mean-field rate equations, with 15 sites a nm² and nothing fitted to measurements, ran from the clean face for up to 100 cycles. Residues can go on building up for thousands, so even a growth that isn't marked as still changing may later fall, or stop. By-products never return, one with a metal, Si or B but no C or H leaves no faster than its vapour pressure in that functional allows (where it isn't also a reactant, and the calculated solids and 100 Pa of O2 can make it up; RPBE's is often many powers of ten above the others', and can give false etching), and the face keeps its structure. In a cycle, residues stay on top and block the face, and a solid that their chemical potentials favour is only noted. The precursor was also run by itself, on the steps that all its cycles on this face share, and once more with its metal's carbides, nitrides, oxides and phosphides free to grow and one atomic layer of the film within reach. Any carbon of its own can also become graphite, with no barrier, in a third such run, and in no other. In those three its own O, and its N except on a nitride, are crowded as its other fragments are. No other solid has a surface of its own, so the model can miss the growth of an oxide that ends a real window. The cycles ended sooner only where they repeated exactly, or were very slow to integrate. Any others are marked as still changing if their deposit varied by over 5% plus 0.005 atoms a nm² in the last 30, unless they swing. A swing's mean can depend on the time steps. The metal and each calculated compound of the film's two elements can grow, with no barrier to nucleation or to mixing, though a bare metal atom reaches a compound only through its pure solid, and one atomic layer of the earlier film can react in each cycle, or in the whole of a reactant's run by itself. Many windows rest on that depth. Bare foreign adatoms that are under 1e-20 a site name no solid, unless the face also holds islands of them, or bare carbon chains.", "crowding": "A fragment's binding weakens as in DFT's layers of it, or of one with the same two or more atoms other than H, and steeply beyond the densest, which a small cell can make too sharp for a large ligand. Any other, and NH3, is raised by the layer's spreading pressure times its van der Waals footprint, and if it's volatile by at most its binding. Any attraction in DFT's layers is left out, unless single atoms gather into islands. A gas with a calculated vapour pressure counts as volatile above 1e-4 Pa, a sharp switch that can itself start or stop the growth. Only this cycle's own layers lend their curves, so another cycle on this face may crowd the same fragment differently. A molecule that may lie on top of the layer takes almost no room, so one that evaporates slowly can pile up past a layer. A metal complex's saddle is raised as its reactants are, and any other by the mean of its two sides. There are no hydrogen bonds between unlike species, so NH3 and H2O are hindered too much. In 5678 of our rev-vdW-DF2 calculations of a fragment or a saddle in a layer of another, made after this rule was chosen, the mean rise was 0.52 eV, and 0.80 eV by this rule, whose mean error was 0.50 eV (77% of the rises' mean size). 40% of those layers were of O, CO, Cl or F, and 75% on pure metals. A full layer can jam, since a step's products need their whole size in it, which can give a false lack of growth. Growth can be very sensitive to those sizes: making one residue 7% smaller cut one cycle's a hundredfold, and giving fragments that differ only in H their own sizes, in place of one, moved some onsets by over 200 K, in several functionals alike. The model also assumes that H crowds only H, that bare metal atoms crowd only each other, that a co-reactant's own O, N, halogen, Si, B, Al or Zn species crowd only each other (but for O beside a halide or oxide precursor), and that all the rest crowd each other. In DFT's layers those groups do crowd each other. The assumption stands in for a real layer's defects and for reactions on top of it, so the groups' amounts can add up to more than a real face holds. One further run has a single group. Where a layer was calculated in two cells, and its lone fragment binds more strongly in the wider one than in the narrower, that gain is left out, as is any smaller repulsion."}, "checks_against_measurements": ["This model missed our pass mark against published processes (70% of each outcome right, and temperatures within 50 K, better than guessing their median and 75% in order). So did an earlier version, whose cases guided its changes. It ran at its own doses, on flat faces, and is fitted to no case, but wasn't built blind to any. Growth counted, self-limited or not, at any temperature that the paper tried, unless one foreign solid stayed favoured. The figures are rev-vdW-DF2's. Its new cases are too few for a pass. Of 6 processes that grew the metal, it grew it in 3, but all of those are just old cases with one more dose. In 6 that grew an oxide or a nitride, it grew no metal, but nothing else either. For 7 precursors, its temperatures of decomposition were a mean 219 K from the published ones (42% of the absolute temperature; +162 K with its sign), or 120 K (23%; +40 K) if their carbon can become graphite, against 85 K for guessing their median. Many of the published ones are only upper bounds, and one is disputed. On the old cases, which are no test of the changes, it grew the metal in 19 of the 24 that did (RPBE in 4, and rev-vdW-DF2 in 2 if every adsorbate crowds every other), and wrongly in 3 of the 11 that didn't. It was off by 78 K (16%; +58 K) in 18 lowest reported temperatures of growth, against 47 K for guessing, and by 267 K (50%; +255 K) in 8 of decomposition, or 126 K (24%; +37 K) with graphite, against 86 K. Temperatures outside 50 to 650 °C count as those ends, and without graphite 9 of the 15 precursors didn't decompose below 650 °C. Most of the processes that grew the metal burn the ligands of Ru, Rh or Ir, and none confirms the model's growth from a chloride, or of a silicide or an aluminide.", "Against the tabulated enthalpies of 26 whole reactions of 12 precursors (halides, carbonyls and RuO₄), for each molecule of precursor, the mean absolute error was 1.57 eV (47% of the mean size) in rev-vdW-DF2, 1.59 (47%) in r²SCAN+rVV10, 1.94 (57%) in optB88-vdW and 1.76 (52%) in RPBE. Every one was too far uphill in every method, so the methods' spread doesn't show this error. VASP repeated three of them in all but RPBE, and was a further 0.05 to 0.36 eV uphill (2% to 13% of the error). In rev-vdW-DF2, 93 differences between them of over 0.3 eV (5.1 on average) were 15% off, and 95% had the right sign. So rev-vdW-DF2 missed our pass mark (0.5 eV and 15%). For 3 that burn two precursors' ligands, the mean absolute error was 5.53 eV (8.9% of the mean size) in rev-vdW-DF2, 4.46 (7.1%) in r²SCAN+rVV10, 5.67 (9.1%) in optB88-vdW and 4.88 (7.8%) in RPBE. So rev-vdW-DF2 missed our pass mark (the same).", "Against 15 barriers of small molecules on Ru, Rh, Ir and NiAl, derived from measurements (three are those of functionals that match molecular beams, one of them RPBE), the mean absolute error was 0.41 eV (46% of the mean size) in rev-vdW-DF2, 0.50 (55%) in r²SCAN+rVV10, 0.35 (39%) in optB88-vdW and 0.16 (18%) in RPBE. On average rev-vdW-DF2 put the 7 from the gas 0.56 eV (77%) too low, the 5 splittings on the surface 0.29 eV (31%) too low and the 3 recombinations 0.28 eV (22%) too high. In rev-vdW-DF2, 29 differences between them of over 0.2 eV (0.87 on average) were 58% off, and 86% had the right sign. So rev-vdW-DF2 missed our pass mark (0.2 eV and 25%, with differences under 50% off and 85% right in sign). RPBE met it. Trends between faces are barely tested. No measured case had a halogen, a precursor or a large ligand, or was on Mo or a silicide.", "Against 9 binding energies of H, O and small molecules on Ru, Rh and Ir, derived from measurements, the mean absolute error was 0.33 eV (29% of the mean size) in rev-vdW-DF2, 0.49 (43%) in r²SCAN+rVV10, 0.33 (29%) in optB88-vdW and 0.29 (25%) in RPBE. In rev-vdW-DF2, all of them were too strong. RPBE's error is mostly that of NH₃ and two alkanes, which it binds too weakly or not at all. In rev-vdW-DF2, 7 differences between them of over 0.2 eV (0.61 on average) were 25% off, and 100% had the right sign. So rev-vdW-DF2 missed our pass mark (0.2 eV and 25%, with differences under 50% off and 85% right in sign). Trends between faces are barely tested. No measured case had a halogen, a precursor or a large ligand, or was on Mo or a compound."], "this_network": {"fragments": 85, "steps": {"with a saddle": 133, "with no saddle on their lowest proposed path": 1, "dropped, since a fragment of theirs falls apart by itself": 1}, "layers": 20}, "how_steps_are_given": "Each functional's list is the reaction energy and the barrier (electronic, in eV), and log10 of the rate constant per second at 200, 300 and 400 °C. All are for the bare face, and count from reactants that lie apart, so crowding changes them. A rate is the constant times each reactant's coverage, and a landing's is for one site at its dose's pressure. The bonds and the prefactor are rev-vdW-DF2's, and the prefactor goes with the electronic barrier at 300 °C. The lists of fastest steps rank only scissions, chosen transfers and desorption, and not additions or most other reverse steps, which may be faster.", "cycle": {"simulation": "rev-vdW-DF2's at 400 °C", "outcome": "no growth of CuAl2, with solid C favoured; the co-reactant by itself, from the clean face, goes on depositing its own metal", "route": "A closed route for one unit of film, which doesn't run at any useful rate. It's pieced together from the commonest steps in any of that simulation's cycles, with a preference for taking up a co-reactant and for ordinary by-products.", "net": {"reaction": "Cu(dmap)2(g) + 2 Al(C2H5)3(g) → CuAl2(s) + Hdmap(g) + CH3N(CH3)CH2C(CH3)O(g) + 6 C2H4(g) + 3 H2(g)", "electronic energy, and free energy at 200, 300 and 400 °C with each gas at 1 bar, in eV": {"rev-vdW-DF2": [4.22, -1.99, -3.09, -4.19], "r²SCAN+rVV10": [5.12, -1.08, -2.19, -3.28], "optB88-vdW": [4.52, -1.68, -2.79, -3.88], "RPBE": [3.08, -3.13, -4.23, -5.33]}, "agreement": "The functionals agree on the sign at 300 °C, where they differ by up to 2.04 eV, or 66% of its mean size.", "by_other_methods": {"about": "Enthalpy at 298 K, partly from measurement. The gases and the solid's free atoms are in each method, in Gaussians, with rev-vdW-DF2's vibrations. The atoms condense by their elements' measured enthalpies of sublimation (CRC Handbook, 2000), and a compound forms from its elements in rev-vdW-DF2. It has no spin–orbit coupling, whose lowering of a heavy atom would put deposition further downhill. No rate or simulation uses it. Against the tabulated enthalpies of 12 reductions of gaseous halides and oxides by H₂, the mean absolute error was 0.46 eV (20% of the mean size) in ωB97M-V, 0.55 (23%) in ωB97M(2) and 0.35 (15%) in CCSD(T). So ωB97M-V missed our pass mark (0.5 eV and 15%). On the 26 reactions by which the slabs' methods were checked, the mean absolute error was 0.72 eV (21% of the mean size) in ωB97M-V, 0.85 (25%) in ωB97M(2) and 0.32 (9.4%) in CCSD(T). On the 3 that burn ligands, the mean absolute error was 1.68 eV (2.7% of the mean size) in ωB97M-V, 1.68 (2.7%) in ωB97M(2) and 0.32 (2.1%) in CCSD(T) (on the 1 that gave a value). No scored case had Rh or Ir.", "enthalpy_at_25_°C_eV": {"ωB97M-V": 4.13, "ωB97M(2)": 4.11}}}, "doses": [{"dose": "Cu(dmap)2", "sum": "2/7 CuAl2(s) + Cu(dmap)2(g) → 1/7 Cu9Al4(s) + Hdmap(g) + CH3N(CH3)CH2C(CH3)O(g)", "steps": [{"step": "Cu(dmap)2(g) → Cu(dmap)2*", "rev-vdW-DF2": [-4.84, 0.0, 3.7, 3.7, 3.6], "r²SCAN+rVV10": [-5.05, 0.0, 3.7, 3.7, 3.6], "optB88-vdW": [-5.02, 0.0, 3.7, 3.7, 3.6], "RPBE": [-2.65, 0.0, 3.7, 3.7, 3.6]}, {"step": "Cu(dmap)2* → Cu(dmap)* + dmap*", "rev-vdW-DF2": [-0.98, 0.18, 10.7, 11.0, 11.2], "r²SCAN+rVV10": [-1.18, 0.24, 10.1, 10.5, 10.8], "optB88-vdW": [-0.94, 0.15, 11.0, 11.3, 11.5], "RPBE": [-1.08, 0.06, 12.0, 12.1, 12.2], "bonds_at_the_saddle": "Cu–O 3.23 Å", "log10_prefactor": 12.6}, {"step": "Cu(dmap)* → Cu* + dmap*", "rev-vdW-DF2": [-0.16, 0.44, 8.3, 9.0, 9.6], "r²SCAN+rVV10": [-0.23, 0.41, 8.6, 9.3, 9.8], "optB88-vdW": [-0.22, 0.37, 9.0, 9.6, 10.1], "RPBE": [-0.05, 0.42, 8.4, 9.2, 9.7], "bonds_at_the_saddle": "Cu–N 3.15 Å", "log10_prefactor": 12.9}, {"step": "dmap* → CH3N(CH3)CH2C(CH3)O* + H*", "rev-vdW-DF2": [0.34, 1.79, -4.1, -1.1, 1.0], "r²SCAN+rVV10": [0.48, 1.96, -5.9, -2.6, -0.2], "optB88-vdW": [0.25, 1.78, -4.0, -1.0, 1.1], "RPBE": [0.44, 1.78, -4.0, -1.0, 1.1], "bonds_at_the_saddle": "C–H 2.15 Å", "log10_prefactor": 14.6}, {"step": "dmap* + H* → Hdmap*", "rev-vdW-DF2": [1.27, 1.5, -2.8, -0.1, 1.8], "r²SCAN+rVV10": [1.42, 1.68, -4.7, -1.6, 0.5], "optB88-vdW": [1.41, 1.63, -4.2, -1.2, 0.9], "RPBE": [1.08, 1.38, -1.5, 1.0, 2.7], "bonds_at_the_saddle": "O–H 1.31 Å", "log10_prefactor": 13.1}, {"step": "Hdmap* → Hdmap(g)", "rev-vdW-DF2": [1.26, 1.26, 6.0, 8.2, 9.7], "r²SCAN+rVV10": [1.4, 1.4, 4.5, 6.9, 8.6], "optB88-vdW": [1.34, 1.34, 5.1, 7.4, 9.1], "RPBE": [0.09, 0.09, 13.0, 13.1, 13.1], "log10_prefactor": 19.2}, {"step": "CH3N(CH3)CH2C(CH3)O* → CH3N(CH3)CH2C(CH3)O(g)", "rev-vdW-DF2": [2.92, 2.92, -9.8, -4.6, -0.9], "r²SCAN+rVV10": [3.22, 3.22, -13.0, -7.2, -3.2], "optB88-vdW": [3.08, 3.08, -11.5, -6.0, -2.1], "RPBE": [1.4, 1.4, 6.3, 8.8, 10.4], "log10_prefactor": 21.1}, {"step": "Cu* → Cu(s)", "reaction_energy_eV": {"rev-vdW-DF2": -0.4, "r²SCAN+rVV10": -0.4, "optB88-vdW": -0.36, "RPBE": -0.32}}, {"step": "9/14 CuAl2(s) → 1/14 Cu9Al4(s) + Al*", "times": "4/9", "reaction_energy_eV": {"rev-vdW-DF2": 0.19, "r²SCAN+rVV10": 0.25, "optB88-vdW": 0.14, "RPBE": 0.15}}, {"step": "4 Cu(s) + Al* → Cu4Al(s)", "times": "1/4", "reaction_energy_eV": {"rev-vdW-DF2": -0.63, "r²SCAN+rVV10": -0.77, "optB88-vdW": -0.58, "RPBE": -0.64}}, {"step": "9/7 Cu4Al(s) + Al* → 4/7 Cu9Al4(s)", "times": "0.1944", "reaction_energy_eV": {"rev-vdW-DF2": -0.9, "r²SCAN+rVV10": -1.09, "optB88-vdW": -0.78, "RPBE": -0.82}}]}, {"dose": "Al(C2H5)3", "sum": "1/7 Cu9Al4(s) + 2 Al(C2H5)3(g) → 9/7 CuAl2(s) + 6 C2H4(g) + 3 H2(g)", "steps": [{"step": "Al(C2H5)3(g) → Al(C2H5)3*", "times": "2", "rev-vdW-DF2": [-1.23, 0.0, 4.9, 4.8, 4.8], "r²SCAN+rVV10": [-1.34, 0.0, 4.9, 4.8, 4.8], "optB88-vdW": [-1.29, 0.0, 4.9, 4.8, 4.8], "RPBE": [-0.02, 0.0, -0.5, -0.4, -0.2]}, {"step": "Al(C2H5)3* → Al(C2H5)2* + C2H5*", "times": "2", "rev-vdW-DF2": [-0.16, 0.15, 9.9, 10.2, 10.4], "r²SCAN+rVV10": [-0.18, 0.05, 10.9, 11.1, 11.1], "optB88-vdW": [-0.1, 0.23, 9.1, 9.5, 9.8], "RPBE": [-0.29, 0.27, 8.6, 9.1, 9.5], "bonds_at_the_saddle": "Al–C 2.55 Å", "log10_prefactor": 11.5}, {"step": "Al(C2H5)2* → Al(C2H5)* + C2H5*", "times": "2", "rev-vdW-DF2": [-0.19, 0.08, 11.5, 11.7, 11.8], "r²SCAN+rVV10": [-0.1, 0.15, 10.9, 11.2, 11.4], "optB88-vdW": [-0.22, 0.06, 11.9, 12.0, 12.0], "RPBE": [-0.38, 0.04, 12.1, 12.2, 12.2], "bonds_at_the_saddle": "Al–C 2.77 Å", "log10_prefactor": 12.5}, {"step": "Al(C2H5)* → Al* + C2H5*", "times": "2", "rev-vdW-DF2": [-0.21, 0.32, 8.9, 9.4, 9.8], "r²SCAN+rVV10": [-0.08, 0.43, 7.7, 8.4, 9.0], "optB88-vdW": [-0.26, 0.31, 8.9, 9.4, 9.8], "RPBE": [-0.16, 0.45, 7.5, 8.2, 8.8], "bonds_at_the_saddle": "Al–C 2.39 Å", "log10_prefactor": 12.2}, {"step": "C2H5* → C2H4* + H*", "times": "6", "rev-vdW-DF2": [0.22, 1.27, 0.6, 2.7, 4.2], "r²SCAN+rVV10": [0.1, 1.38, -0.6, 1.8, 3.4], "optB88-vdW": [0.17, 1.26, 0.6, 2.8, 4.3], "RPBE": [0.35, 1.34, -0.2, 2.1, 3.7], "bonds_at_the_saddle": "C–H 1.98 Å", "log10_prefactor": 13.9}, {"step": "C2H4* → C2H4(g)", "times": "6", "rev-vdW-DF2": [1.19, 1.19, 4.5, 6.7, 8.1], "r²SCAN+rVV10": [1.44, 1.44, 1.8, 4.4, 6.2], "optB88-vdW": [1.24, 1.24, 4.0, 6.2, 7.7], "RPBE": [0.69, 0.69, 9.8, 11.0, 11.8], "log10_prefactor": 17.1}, {"step": "1/14 Cu9Al4(s) + Al* → 9/14 CuAl2(s)", "times": "2", "reaction_energy_eV": {"rev-vdW-DF2": -0.19, "r²SCAN+rVV10": -0.25, "optB88-vdW": -0.14, "RPBE": -0.15}}, {"step": "2 H* → H2*", "times": "3", "rev-vdW-DF2": [0.13, 0.76, 5.3, 6.6, 7.6], "r²SCAN+rVV10": [0.1, 0.66, 6.5, 7.6, 8.4], "optB88-vdW": [0.22, 0.9, 3.9, 5.5, 6.6], "RPBE": [0.07, 0.81, 4.8, 6.2, 7.2], "bonds_at_the_saddle": "H–H 1.10 Å", "log10_prefactor": 13.3}, {"step": "H2* → H2(g)", "times": "3", "rev-vdW-DF2": [0.05, 0.05, 11.3, 11.2, 11.2], "r²SCAN+rVV10": [0.05, 0.05, 11.3, 11.3, 11.2], "optB88-vdW": [0.06, 0.06, 11.2, 11.1, 11.1], "RPBE": [-0.01, 0.0, 12.0, 11.8, 11.6], "log10_prefactor": 11.7}]}]}, "competing_reactions": {"fastest_steps_of_each_reactant_and_ligand": {"Cu(dmap)2*": [{"step": "Cu(dmap)2* → Cu(dmap)* + dmap*", "values": "as above"}, {"step": "Cu(dmap)2* → Cu(CH3N(CH3)CH2C(CH3)O)(dmap)* + H*", "rev-vdW-DF2": [0.27, 1.51, 0.1, 2.6, 4.3], "r²SCAN+rVV10": [0.46, 1.81, -3.1, -0.1, 2.0], "optB88-vdW": [0.16, 1.43, 0.9, 3.2, 4.9], "RPBE": [0.36, 1.34, 1.8, 4.0, 5.5], "bonds_at_the_saddle": "C–H 1.97 Å", "log10_prefactor": 15.8}, {"step": "Cu(dmap)2* + H* → Cu(dmap)* + Hdmap*", "rev-vdW-DF2": [0.29, -0.3, 2.1, 3.7], "r²SCAN+rVV10": [0.24, 1.25, 0.0, 2.3, 3.9], "optB88-vdW": [0.46, 1.43, -1.9, 0.7, 2.6], "RPBE": [0.0, 1.27, -0.1, 2.2, 3.8], "bonds_at_the_saddle": "Cu–O 2.75 Å, O–H 1.23 Å", "log10_prefactor": 13.3}, {"step": "Cu(dmap)2* → Cu(dmap)2(g)", "rev-vdW-DF2": [4.84, 4.84, -31.0, -22.2, -16.0], "r²SCAN+rVV10": [5.05, 5.05, -33.2, -24.0, -17.6], "optB88-vdW": [5.02, 5.02, -32.8, -23.7, -17.3], "RPBE": [2.65, 2.65, -7.6, -2.9, 0.4], "log10_prefactor": 20.4}], "Al(C2H5)3*": [{"step": "Al(C2H5)3* → Al(C2H5)2* + C2H5*", "values": "as above"}, {"step": "Al(C2H5)3* → Al(C2H5)3(g)", "rev-vdW-DF2": [1.23, 1.23, 5.5, 7.7, 9.1], "r²SCAN+rVV10": [1.34, 1.34, 4.3, 6.7, 8.3], "optB88-vdW": [1.29, 1.29, 4.8, 7.1, 8.6], "RPBE": [0.02, 0.02, 13.0, 13.1, 13.1], "log10_prefactor": 18.4}], "dmap*": [{"step": "dmap* → CH3CHCH2N(CH3)CH3* + O*", "rev-vdW-DF2": [-1.3, 1.02, 3.7, 5.5, 6.7], "r²SCAN+rVV10": [-1.19, 1.15, 2.4, 4.4, 5.8], "optB88-vdW": [-1.41, 0.94, 4.5, 6.2, 7.3], "RPBE": [-1.37, 1.02, 3.8, 5.5, 6.8], "bonds_at_the_saddle": "C–O 2.05 Å", "log10_prefactor": 14.4}, {"step": "dmap* → CH3N(CH3)CH2CH(CH2)O* + H*", "rev-vdW-DF2": [0.26, 1.63, -2.4, 0.3, 2.2], "r²SCAN+rVV10": [0.37, 1.64, -2.5, 0.2, 2.1], "optB88-vdW": [0.15, 1.68, -2.9, -0.1, 1.9], "RPBE": [0.32, 1.72, -3.4, -0.5, 1.5], "bonds_at_the_saddle": "C–H 1.62 Å", "log10_prefactor": 14.6}, {"step": "dmap* → CH3N(CH3)CH2C(CH3)O* + H*", "values": "as above"}], "C2H5*": [{"step": "C2H5* → C2H4* + H*", "values": "as above"}, {"step": "C2H5* → CH3CH* + H*", "rev-vdW-DF2": [0.09, 1.47, -1.5, 1.0, 2.8], "r²SCAN+rVV10": [-0.01, 1.41, -0.8, 1.5, 3.2], "optB88-vdW": [0.05, 1.52, -2.0, 0.5, 2.4], "RPBE": [0.2, 1.64, -3.3, -0.5, 1.5], "bonds_at_the_saddle": "C–H 1.75 Å", "log10_prefactor": 13.9}, {"step": "C2H5* → CH2* + CH3*", "rev-vdW-DF2": [-0.41, 1.72, -4.3, -1.3, 0.9], "r²SCAN+rVV10": [-0.6, 1.64, -3.5, -0.6, 1.4], "optB88-vdW": [-0.46, 1.75, -4.6, -1.5, 0.7], "RPBE": [-0.37, 1.87, -6.0, -2.6, -0.3], "bonds_at_the_saddle": "C–C 2.18 Å", "log10_prefactor": 13.8}]}, "the_precursor_alone": {"about": "One dose and purge of the precursor on the clean face at 400 °C, in rev-vdW-DF2's simulation.", "gases_given_off_less_taken_up_per_nm2": {"Cu(dmap)2(g)": -9.0, "CH3CHCH2(g)": 9.0, "CH3NCH2(g)": 8.7, "H2(g)": 6.9, "CH3CHCHN(CH3)CH3(g)": 4.6, "Hdmap(g)": 1.0, "CH3N(CH3)CH2CHCH2(g)": 0.54}, "left_on_each_nm2": {"O*": 14, "Al(dmap)*": 2.5, "Al*": 0.58, "Cu*": 0.22, "N*": 0.07}, "one_of_its_routes": "11/7 CuAl2(s) + Cu(dmap)2(g) → 2/7 Cu9Al4(s) + 2 Al(dmap)*", "steps": [{"step": "Cu(dmap)2(g) → Cu(dmap)2*", "values": "as above"}, {"step": "Cu(dmap)2* → Cu(dmap)* + dmap*", "values": "as above"}, {"step": "Cu(dmap)* → Cu* + dmap*", "values": "as above"}, {"step": "Cu* → Cu(s)", "values": "as above"}, {"step": "9/14 CuAl2(s) → 1/14 Cu9Al4(s) + Al*", "times": "1.062", "values": "as above"}, {"step": "Al* + dmap* → Al(dmap)*", "times": "2", "note": "Its top is the highest of several saddles.", "rev-vdW-DF2": [0.23, -0.7, 1.7, 3.4], "r²SCAN+rVV10": [0.33, 1.41, -2.1, 0.5, 2.4], "optB88-vdW": [0.24, 1.3, -0.9, 1.5, 3.2], "RPBE": [0.02, 1.14, 0.8, 2.9, 4.4], "bonds_at_the_saddle": "Al–N 2.15 Å", "log10_prefactor": 12.9}, {"step": "9/4 Cu(s) + Al* → 1/4 Cu9Al4(s)", "times": "4/9", "reaction_energy_eV": {"rev-vdW-DF2": -0.75, "r²SCAN+rVV10": -0.91, "optB88-vdW": -0.67, "RPBE": -0.72}}, {"step": "2 CuAl2(s) → Cu2Al3(s) + Al*", "times": "4/9", "reaction_energy_eV": {"rev-vdW-DF2": 0.22, "r²SCAN+rVV10": 0.17, "optB88-vdW": 0.11, "RPBE": 0.2}}, {"step": "9/19 Cu2Al3(s) → 2/19 Cu9Al4(s) + Al*", "times": "0.9383", "reaction_energy_eV": {"rev-vdW-DF2": 0.17, "r²SCAN+rVV10": 0.29, "optB88-vdW": 0.15, "RPBE": 0.12}}]}, "by_thermodynamics": {"about": "Each reactant's most favourable overall reaction by itself or with the film, whatever its rate, among the calculated solids and this network's gases, by rev-vdW-DF2's free energy at 300 °C.", "Cu(dmap)2": {"reaction": "53/3 CuAl2(s) + Cu(dmap)2(g) → 2/3 Al2O3(s) + 10/3 Al4C3(s) + 56/3 CuAl(s) + 2 AlN(s) + 12 H2(g)", "electronic energy, and free energy at 200, 300 and 400 °C with each gas at 1 bar, in eV": {"rev-vdW-DF2": [-14.65, -22.4, -23.42, -24.47], "r²SCAN+rVV10": [-16.7, -24.45, -25.47, -26.52], "optB88-vdW": [-17.44, -25.18, -26.21, -27.25], "RPBE": [-9.52, -17.27, -18.29, -19.34]}, "agreement": "The functionals agree on the sign at 300 °C, where they differ by up to 7.92 eV, or 34% of its mean size."}, "Al(C2H5)3": {"reaction": "7 CuAl2(s) + Al(C2H5)3(g) → 2 Al4C3(s) + 7 CuAl(s) + 15/2 H2(g)", "electronic energy, and free energy at 200, 300 and 400 °C with each gas at 1 bar, in eV": {"rev-vdW-DF2": [-0.59, -4.89, -5.46, -6.04], "r²SCAN+rVV10": [-1.11, -5.41, -5.98, -6.56], "optB88-vdW": [-1.54, -5.85, -6.41, -7.0], "RPBE": [1.91, -2.39, -2.96, -3.54]}, "agreement": "The functionals agree on the sign at 300 °C, where they differ by up to 3.45 eV, or 66% of its mean size."}}, "decomposition_in_the_gas": {"method": "Single points in Gaussian bases in our DFT code, on PBE0-D3(BJ) structures, for the single steps that a search with the learned potential OrbMol-v2 found likeliest. Saddles have transition-state theory's rates, and bonds that break without one a ceiling, from rejoining at every collision. The rates are for 10 Pa of the vapour in 100 Pa of N2, and are forward ones alone, so less is lost where the products rejoin. Surfaces, chains and routes of several steps aren't counted, and can be far faster. Against 5 measured rates of silanes' and aluminium alkyls' eliminations at high pressure, the rates were off by a mean factor of 18.1 in ωB97M-V, 19.8 in PBE0-D3(BJ) and 86.0 in r²SCAN-D4. As free-energy barriers, in ωB97M-V, 8 differences between them of over 0.2 eV (0.68 on average) were 29% off, and 100% had the right sign. So ωB97M-V missed our pass mark (tenfold, with differences under 50% off and 85% right in sign). No transition metal's rate was checked, nor the slowing at low pressure. These rates aren't in the simulation.", "Cu(dmap)2": {"fastest_at_400_°C": "Cu(dmap)2 → CuH(dmap) + CH3N(CH3)CH2C(CH3)O", "log10 of the calculated channels' forward rate per second at 200, 300 and 400 °C": {"ωB97M-V": [-3.4, -0.4, 1.7], "PBE0-D3(BJ)": [-2.5, 0.4, 2.4], "r²SCAN-D4": [-1.3, 1.3, 3.2], "ωB97M(2)": [-3.2, -0.2, 1.9]}}, "Al(C2H5)3": {"fastest_at_400_°C": "Al(C2H5)3 → AlH(C2H5)2 + C2H4", "log10 of the calculated channels' forward rate per second at 200, 300 and 400 °C": {"ωB97M-V": [-1.5, 1.0, 2.8], "PBE0-D3(BJ)": [-0.8, 1.6, 3.3], "r²SCAN-D4": [0.5, 2.6, 4.2], "ωB97M(2)": [-2.0, 0.6, 2.4], "CCSD(T)": [-1.8, 0.8, 2.6]}}}}, "simulated_growth": {"about": "Simulated every 25 °C. Growth is the metal's atoms a nm² in the last cycle, and counts from 0.15. It's unlimited, as in chemical vapour deposition, if it's over 30 or if a dose of the precursor by itself still deposits over a quarter as much after 200 to 1,900 s of it, on the shared steps, which lack any traps or routes that this cycle's add. That deposit may then still be changing, by tenfold or more. What one reactant deposits otherwise is named at about that share, and etching is a net loss of the metal. Such rates assume an endless supply of gas. Self-limited growth needn't be saturated, since the cycle may clear the residues that stop a reactant by itself. A window is where growth is self-limited, the metal's share of the deposit is within 9 at.% of the film's, the precursor doesn't go on depositing with its residues, and no foreign solid is named. One is named only if it's favoured at the end of every dose (in unlimited growth, of the precursor's), among the elements and the incomplete set of compounds, nearly all binary, that were calculated. The face also has to hold over one atom a nm² of each of its foreign elements, even if only in whole ligands, so a solid may be favoured within a window too. Of several, the one that gains most for each of its atoms is named, though another may be more stable. Where the cycles swing, and no solid passes that test in all of them, one that passes it in over half of them is named. All four functionals put every checked deposition from a halide, a carbonyl or RuO4 too far uphill, by about half of its enthalpy's mean size, so a lack of growth, or etching, may be false even where they agree.", "doubt": "As the precursor lands, a ligand already lets go of much of its hold on the metal, so its binding includes that, and its first barriers aren't those of the whole molecule. Whether a search finds such a form is partly chance, and can make similar precursors' binding differ by over 2 eV. The precursor's carbon has no sink in the model's main runs, so any that stays shuts the face, and limits the growth by assumption. A lack of deposition by the precursor alone, or a window's upper end, is therefore no sign that it's stable. In the other limit, if its carbon can also become graphite with no barrier, which may be too easy, the precursor alone still stops up to 650 °C in rev-vdW-DF2. Other residues, or fragments that don't reach bare C, can still shut the face, so that is no sign of stability either. Near or below the simulated amounts of Cu*, dmap* and O*, DFT's layers rebuild the face or react, so their saturation is unsure, and a real face may go on reacting.", "rev-vdW-DF2": {"outcomes": {"50 to 125 °C": "no growth of CuAl2, with solid Al2O3 favoured", "150 to 225 °C": "no growth of CuAl2, with solid C favoured", "250 to 400 °C": "no growth of CuAl2, with solid C favoured; the co-reactant by itself, from the clean face, goes on depositing its own metal", "425 °C": "growth, off the film's composition, with solid Al2O3 favoured; a dose converts or removes nearly all of the main solid within reach, so the amounts may depend on that assumed depth; the co-reactant by itself, from the clean face, goes on depositing its own metal", "450 °C": "growth, off the film's composition, with solid Al2O3 favoured; the co-reactant by itself, from the clean face, goes on depositing its own metal", "475 to 550 °C": "growth, off the film's composition, with solid AlN favoured; the co-reactant by itself, from the clean face, goes on depositing its own metal", "575 °C": "growth, with solid AlN favoured; the co-reactant by itself, from the clean face, goes on depositing its own metal", "600 °C": "growth, off the film's composition, with solid AlN favoured; the co-reactant by itself, from the clean face, goes on depositing its own metal", "625 to 650 °C": "growth, off the film's composition, with solid Al2O3 favoured; the co-reactant by itself, from the clean face, goes on depositing its own metal"}, "°C": [100, 150, 200, 250, 300, 350, 400], "Cu in a cycle": [0, 0.016, 0.013, 0, 0, 0, 0], "Al in a cycle": [0, 0, 0, 0, 0, 0, 0], "Cu from the precursor alone, with no sink for its carbon": [0, 0.007, 0.014, 0, 0, 0, 0], "Cu from the precursor alone, if its residues can form solids, and its carbon graphite, with no barrier": [0, 0.007, 0.014, 0, 0, 0, 0], "atoms from Al(C2H5)3 alone, in one dose after a long exposure of the clean face": [0.046, 0.023, 0.029, 0.69, 12, 68, 420], "still_changing_in_the_last_cycle": "550 °C", "earlier_cycles_that_did_grow_where_the_last_doesn't,_if_ten_or_more": {"175 °C": 14}, "where_the_layer_swings_from_cycle_to_cycle_so_that_the_last_ones'_mean_is_given": "575 to 650 °C", "C left in broken ligands by its first dose": [0, 5.3, 3.6, 0, 0, 0.0098, 0.013], "at_400_°C_where_the_cycles_give_no_growth": {"left_on_each_nm2": {"O*": 16, "Al(dmap)*": 2.5, "Cu*": 0.31, "Al*": 0.27}, "most_limiting_step": "dmap* → CH3N(CH3)CH2C(CH3)O* + H*, in the dose and purge of Al(C2H5)3. Its barrier on the bare face is 1.79 eV. Made ten times faster both ways, it raises the growth a few cycles later from 1.8e-05 to 3.5e-05, the most of 2 tried that pile up no residue. Over the last 20 of 200 more cycles the mean growth is 5.9e-05 with that haste, and 8.7e-06 without."}}, "r²SCAN+rVV10": {"outcomes": {"50 to 175 °C": "no growth of CuAl2, with solid Al2O3 favoured", "200 °C": "no growth of CuAl2, with solid C favoured", "225 to 250 °C": "no growth of CuAl2", "275 to 300 °C": "no growth of CuAl2, with solid Al2O3 favoured", "325 to 350 °C": "no growth of CuAl2, with solid Al2O3 favoured; the co-reactant by itself, from the clean face, goes on depositing its own metal", "375 to 400 °C": "no growth of CuAl2, with solid C favoured; the co-reactant by itself, from the clean face, goes on depositing its own metal", "425 to 475 °C": "no growth of CuAl2, with solid Al2O3 favoured; the co-reactant by itself, from the clean face, goes on depositing its own metal", "500 to 550 °C": "growth, off the film's composition, with solid Al2O3 favoured; the co-reactant by itself, from the clean face, goes on depositing its own metal", "575 to 600 °C": "growth, off the film's composition, with solid AlN favoured; the co-reactant by itself, from the clean face, goes on depositing its own metal", "625 °C": "growth, with solid AlN favoured; the co-reactant by itself, from the clean face, goes on depositing its own metal", "650 °C": "growth, off the film's composition, with solid AlN favoured; the co-reactant by itself, from the clean face, goes on depositing its own metal"}, "°C": [100, 150, 200, 250, 300, 350, 400], "Cu in a cycle": [0, 0.011, 0.0097, 0, 0, 0, 0], "Al in a cycle": [0, 0, 0, 0, 0, 0, 0], "Cu from the precursor alone, with no sink for its carbon": [0, 0.0062, 0.023, 0, 0, 0, 0], "Cu from the precursor alone, if its residues can form solids, and its carbon graphite, with no barrier": [0, 0.0062, 0.023, 0, 0, 0, 0], "atoms from Al(C2H5)3 alone, in one dose after a long exposure of the clean face": [0, 0, 0, 0.021, 0.14, 2.1, 18], "still_changing_in_the_last_cycle": "175 to 225, 425 and 500 °C", "earlier_cycles_that_did_grow_where_the_last_doesn't,_if_ten_or_more": {"225 °C": 14, "250 °C": 14, "275 °C": 11}, "where_the_layer_swings_from_cycle_to_cycle_so_that_the_last_ones'_mean_is_given": "550 °C", "C left in broken ligands by its first dose": [0, 1.6, 5.6, 3.5, 0, 0, 0], "at_400_°C_where_the_cycles_give_no_growth": {"left_on_each_nm2": {"O*": 16, "Al(dmap)*": 2.5, "Al*": 0.26, "Cu*": 0.057}, "most_limiting_step": "The face is still slowly filling with O, of which the doses remove less than they bring."}}, "optB88-vdW": {"outcomes": {"50 to 100 °C": "no growth of CuAl2, with solid Al2O3 favoured", "125 °C": "no growth of CuAl2, with solid Al2O3 favoured; the co-reactant by itself, from the clean face, goes on depositing its own metal", "150 °C": "no growth of CuAl2, with solid AlN favoured; the co-reactant by itself, from the clean face, goes on depositing its own metal", "175 to 225 °C": "no growth of CuAl2, with solid C favoured", "250 to 425 °C": "no growth of CuAl2, with solid C favoured; the co-reactant by itself, from the clean face, goes on depositing its own metal", "450 to 475 °C": "no growth of CuAl2, with solid AlN favoured; the co-reactant by itself, from the clean face, goes on depositing its own metal", "500 to 550 °C": "growth, off the film's composition, with solid AlN favoured; the co-reactant by itself, from the clean face, goes on depositing its own metal", "575 °C": "growth, with solid AlN favoured; the co-reactant by itself, from the clean face, goes on depositing its own metal", "600 to 625 °C": "growth, off the film's composition, with solid AlN favoured; the co-reactant by itself, from the clean face, goes on depositing its own metal", "650 °C": "growth, off the film's composition, with solid Al2O3 favoured; the co-reactant by itself, from the clean face, goes on depositing its own metal"}, "°C": [100, 150, 200, 250, 300, 350, 400], "Cu in a cycle": [0, 0.01, 0, 0, 0, 0, 0], "Al in a cycle": [0, 0, 0, 0, 0, 0, 0], "Cu from the precursor alone, with no sink for its carbon": [0, 0.025, 0.01, 0, 0, 0, 0], "Cu from the precursor alone, if its residues can form solids, and its carbon graphite, with no barrier": [0, 0.025, 0.01, 0, 0, 0, 0], "atoms from Al(C2H5)3 alone, in one dose after a long exposure of the clean face": [0.062, 0.29, 0.03, 2.0, 20, 77, 410], "still_changing_in_the_last_cycle": "175 °C", "C left in broken ligands by its first dose": [0, 0, 3.3, 0, 0, 0.044, 0.02], "at_400_°C_where_the_cycles_give_no_growth": {"left_on_each_nm2": {"O*": 16, "Al(dmap)*": 2.5, "Al*": 0.51, "Cu*": 0.49}, "most_limiting_step": "None was found within a few cycles, but making dmap* → CH3N(CH3)CH2C(CH3)O* + H* ten times faster both ways helps later. Over the last 20 of 200 more cycles the mean growth is 1.6e-05 with that haste, and 7.6e-06 without. No other step was followed so long."}}, "RPBE": {"outcomes": {"50 to 250 °C": "no growth of CuAl2, with solid Al2O3 favoured", "275 to 550 °C": "no growth of CuAl2, with solid C favoured", "575 to 650 °C": "no growth of CuAl2, with solid Al2O3 favoured"}, "°C": [100, 150, 200, 250, 300, 350, 400], "Cu in a cycle": [0, 0, 0, 0, 0, 0, 0], "Al in a cycle": [0, 0, 0, 0, 0, 0, 0], "Cu from the precursor alone, with no sink for its carbon": [0, 0, 0, 0, 0, 0, 0], "Cu from the precursor alone, if its residues can form solids, and its carbon graphite, with no barrier": [0, 0, 0, 0, 0, 0, 0], "C left in broken ligands by its first dose": [0, 0, 0, 0, 0, 0, 0.0075], "at_400_°C_where_the_cycles_give_no_growth": {"left_on_each_nm2": {"O*": 11, "Al(dmap)*": 2.5, "Cu*": 1.1, "Al*": 0.95}, "most_limiting_step": "The face is still slowly filling with O, of which the doses remove less than they bring."}}, "rev-vdW-DF2, if every adsorbate crowds every other": {"50 to 250 °C": "no growth of CuAl2, with solid Al2O3 favoured", "275 to 475 °C": "no growth of CuAl2, with solid Al2O3 favoured; the co-reactant by itself, from the clean face, goes on depositing its own metal", "500 to 650 °C": "no growth of CuAl2, with solid AlN favoured; the co-reactant by itself, from the clean face, goes on depositing its own metal"}}, "one_simulated_cycle": {"about": "Cycle 100 of rev-vdW-DF2's simulation at 400 °C, on each nm². Only the largest amounts are given.", "doses": [{"dose": "Cu(dmap)2", "gases_given_off_less_taken_up": {}, "left_after_its_purge": {"O*": 16, "Al(dmap)*": 2.5, "Cu*": 0.31, "Al*": 0.27, "N*": 0.07}, "change_in_solids": {}}, {"dose": "Al(C2H5)3", "gases_given_off_less_taken_up": {}, "left_after_its_purge": {"O*": 16, "Al(dmap)*": 2.5, "Cu*": 0.31, "Al*": 0.27, "N*": 0.07}, "change_in_solids": {}}]}, "simulated_window_up_to_400_°C": {"rev-vdW-DF2": "none", "r²SCAN+rVV10": "none", "optB88-vdW": "none", "RPBE": "none", "agreement": "No functional has one.", "rev-vdW-DF2, if every adsorbate crowds every other": "none"}}